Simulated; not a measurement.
{"formula": "Ag2Ga2TeS3", "space_group": "C2", "property": "self-trapping of a carrier as a small polaron", "of": {"carrier": "electron"}, "method": {"name": "r²SCAN supercell at one k-point, searched from several distortions in PBEsol, with the carrier's self-interaction avoided by taking its energy from an orbital of the distorted, neutral cell and its forces from a run with a twentieth of it, and corrected for the cell's size", "program": "VASP 6.6.1, with our DFT code for the permittivities, and pydefect 0.10.1 for the correction", "known_error": "In 34 cases in oxides and halides, of which only three were free holes, it agreed with measurement on whether a carrier traps itself."}, "notes": ["A starting distortion around a single atom was calculated for Ga and Ag, and for no other element.", "Only a few of the crystal's bonds and sites were distorted, so a trap elsewhere isn't ruled out.", "The values leave out spin–orbit coupling.", "The remaining notes are on the crystal's structure and ground state.", "r²SCAN puts Cu's and Ag's filled d levels too high, so such a compound's gap is typically 0.6 to 1.1 eV too narrow, and can close."], "values": {"trapping_energy_eV": 0.0}, "structure": {"cell": {"a": 12.124, "b": 5.797, "c": 6.044, "beta": 117.53}, "sites": [["Ag", "4c", 0.143, 0, 0.8735], ["Ga", "4c", 0.1292, 0.4557, 0.3928], ["Te", "2a", 0, 0.703, 0], ["S", "2b", 0, 0.2462, 0.5], ["S", "4c", 0.2492, 0.7123, 0.7033]], "relaxed_in": "r²SCAN", "starting_structure": "a calculated one, made by putting other elements into a structure from the Materials Project or the Crystallography Open Database and relaxing it with the learned potential PET-OMat"}, "ground_state": {"method": "r²SCAN", "program": "our DFT code", "energy_above_hull_meV_per_atom": 25, "magnetic_order": "none"}, "notes_on_the_results": {"notes": ["The supercell has 48 atoms, and its images lie 10.7 Å apart. In that cell, at one mean-value k-point, away from Γ, VASP relaxed three starting distortions with PBEsol, in which none bound the electron, and then the likeliest that hadn't stayed localised with r²SCAN. In r²SCAN, at that k-point, the undistorted cell's lowest empty orbital is 38% on S, 31% on Ga, 19% on Ag and 12% on Te, counting only what lies within spheres about the atoms, which would miss much of it if it is s-like.", "No self-trapped electron was found. Held on a single Ga (one with 3 S and 1 Te neighbours), it costs 0.82 eV more than a free electron at the conduction-band bottom, and is on the verge of spreading out. So the trapping energy is given as 0. A large polaron, wider than the cell, isn't ruled out."]}, "run_times": {"this_property": ["Our DFT code, r²SCAN single point (8 atoms, 60 k-points): 7 s on 4 vCPUs (Intel Xeon).", "Our DFT code, r²SCAN DFPT Γ-point phonons, permittivity and Born charges with their ground state (8 atoms, 120 k-points, 8×8×8 k-mesh for the density and further k-points of its own for the field's response): 99 s on 16 vCPUs (AMD EPYC).", "pydefect, finite-size charge corrections, 2 runs: 3 to 5 s each on 4 vCPUs (AMD EPYC)."]}}